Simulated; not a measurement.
{"formula": "CaIrSiO6", "space_group": "P-31c", "property": "band gap", "method": {"name": "HSE06, without phonons or spin–orbit coupling", "program": "dft", "known_error": "In our one test on a magnet of a 4d or 5d metal HSE06's gap was about 2 eV wider than the measured one, and in 44 magnetic insulators of 3d metals it missed by 0.7 eV on average."}, "notes": ["Whether the gap is direct is judged in the zone of the magnetic cell, which is twice as large as the crystal's primitive cell and folds its bands.", "Spin–orbit coupling, which is left out, may change this gap.", "The remaining notes are on the crystal's structure and ground state.", "The magnetic orders were compared without spin–orbit coupling, which is strong on Ir, and can change which is lowest.", "r²SCAN can choose the wrong magnetic order, or give one to a crystal that really has none."], "caution": "Some of these results are doubtful; see the notes after them.", "values": {"band_gap_eV": 1.7, "gap_type": "indirect", "least_direct_gap_eV": 1.79, "band_gap_with_spin_orbit_eV": null}, "structure": {"cell": {"a": 4.924, "c": 10.038}, "sites": [["Ca", "2b", 0, 0, 0], ["Ir", "2c", "1/3", "2/3", 0.25], ["Si", "2d", "2/3", "1/3", 0.25], ["O", "12i", 0.0218, 0.3805, 0.65]], "relaxed_in": "r²SCAN", "starting_structure": "a calculated one from the Alexandria database"}, "ground_state": {"method": "r²SCAN", "program": "dft", "energy_above_hull_meV_per_atom": 73, "band_gap_eV": 0.53, "band_gap_with_spin_orbit_eV": 0.5, "magnetic_order": "antiferromagnetic", "kind_of_order_is_decided_in_this_method": false}, "notes_on_the_results": {"notes": ["HSE06 can hold up moments and open a false gap in a compound of a 4d or 5d metal that is really a metal, as many ruthenates and molybdates are.", "HSE06 with spin–orbit coupling isn't set up here for magnets. The change that the coupling makes in r²SCAN would leave a gap of 1.67 eV, but what it does to this partly filled shell there needn't hold in HSE06.", "The remaining notes are on the crystal's structure and ground state.", "The magnetic order is undecided, since the states that were compared may fill their orbitals differently."]}, "run_times": {"this_property": ["HSE06 single point with band energies (36 atoms, 20 k-points, bands at 6 k-points, spin-polarised): 93 s on 16 vCPUs (AMD EPYC)."]}}